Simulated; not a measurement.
{"material": "amorphous SiO₂/largely crystalline HfO₂ with an oxide layer of C", "family": "dipole layers between amorphous silica and largely crystalline hafnia", "design": {"dopant": "C", "codopant": null, "share": 50}, "added_cations_1e14_per_cm2": {"C": 7.26}, "method": "Learned potentials made this structure. NEP89 quenched the two films, and PET-MAD relaxed them, and then, with every mass set to 25 u, melted the middle of the stack at 5000 K, held it at 3200 K for 4.5 ps, cooled it to 1400 K in 9 ps and then to 100 K, and relaxed it. r²SCAN at 500 eV (PAW, Γ point, dipole correction) then relaxed it for up to 12 steps, towards 0.12 eV/Å. Atoms tagged 0 stayed where the potentials put them, and those tagged 2 moved as one body. The undoped stacks' and crystalline oxides' values were calculated beforehand in the DFT code, with the same PAW files. A threshold shift is the vacuum step of a blank, which is the same stack with a layer of HfO₂, less this stack's. In trials with C alone, no chain of bonds joined the silica to the hafnia in 12 of 16 cells. The shift of such a cell is that of two separate faces with the oxide between them, and not of a bonded gate stack. About half of the carbon was free CO₂.", "check_against_measurements": "This method missed its check: for six elements, differences between mean shifts were 0.32 V off, where 0.25 was allowed and predicting no change gives 0.44. That supports a large change's direction, and not its size. The other quantities are unchecked. No measured shift was compared for C.", "limits": "There is no silicon channel, gate metal or fixed charge, and the layer was put at the interface by hand. The potentials have no explicit long-range electrostatics. PET-MAD's energies favour large dipoles more than r²SCAN's do, so it probably exaggerates differences between layers. The slab's free faces can set its gap. The melt's height is fixed by an assumed volume for each oxide, which the added thickness mostly repeats.", "note": "This is one small glass. Its step scatters from glass to glass by 0.6 to 1.2 V, depending on the layer, so only the mean of many is a prediction. A state's shares are as the DFT code divides it among the atoms, and another division would give other shares.", "zero_of_the_shifts": "The blank only adds HfO₂ to HfO₂, which should shift nothing, yet its vacuum step lies 0.26 ± 0.05 V from that of the stack with no layer, for an unknown cause. So the zero of these shifts is unsure by about that much, and those from the blank were mostly more negative than the measured ones.", "r2SCAN": {"vacuum_step_hafnia_less_silica_eV": -0.999, "slab_gap_eV": 4.179, "highest_filled_state_shares": {"O": 0.95, "Si": 0.01, "Hf": 0.01, "C": 0.03}, "lowest_empty_state_shares": {"O": 0.41, "Si": 0.0, "Hf": 0.59, "C": 0.0}, "threshold_shift_V": -0.526, "largest_force_left_eV_per_angstrom": 3.105, "dopants": {"C": {"effective_coordination_number": 2.32, "oxygen_bond_angstrom": 1.2, "share_of_its_oxygens_on_Si": 0.05, "share_of_its_oxygens_on_Hf": 0.32}}, "Si_O_Si_bridges": 47, "oxygens_on_one_Si": 2, "O_O_bonds": 0}, "structure_from_the_learned_potentials": {"cell_angstrom": [10.5, 10.5, 30.0], "elements": "O Si Si O O O Si O O O O Si O Si Si O Si Si O O O Si Si O O O O O O O O O Si O O O Si Si O O O Si O O O O Si O Si O Si O O O O Si O O Si Si O O Si Si O O Si O Si O O O Hf O O Hf O O Hf O O O Hf Hf Hf O O Hf O O Hf O O Hf O O O Hf O O O O O O Hf Hf O O O O O O O O O O O Hf Hf O O O O O O Hf Hf O O Hf O O Hf Hf Hf O O O O Hf O Hf Hf Hf O O C O C C O O O O O C O O C O C O O O C O O C", "tags": "110111100111101011111011101101111001010000000011000001100111110010010000122122112221122122111222111111122111211212221221112122122211222221111221111111111111111111111111", "positions_angstrom": [[1.431, 2.509, 9.542], [1.671, 7.998, 9.266], [0.545, 3.571, 8.712], [0.353, 2.503, 12.038], [0.055, 4.66, 9.82], [8.229, 2.963, 11.883], [4.606, 2.616, 11.375], [4.433, 6.752, 5.125], [5.133, 9.379, 5.621], [8.309, 9.608, 10.357], [4.831, 5.453, 9.346], [10.06, 6.106, 10.341], [8.977, 0.445, 12.491], [8.955, 9.348, 6.762], [5.19, 10.299, 11.9], [5.259, 4.156, 5.181], [8.688, 6.544, 12.843], [8.115, 9.611, 11.982], [0.047, 8.874, 14.727], [4.953, 2.175, 9.816], [7.497, 5.522, 12.312], [8.358, 6.497, 8.015], [2.372, 9.663, 11.798], [5.622, 3.76, 11.901], [3.048, 3.071, 11.513], [4.256, 7.725, 7.563], [8.673, 6.447, 9.586], [9.948, 6.039, 11.943], [6.817, 6.023, 7.939], [4.909, 1.334, 12.316], [8.477, 8.135, 12.512], [6.595, 9.838, 12.536], [5.739, 0.858, 9.228], [9.848, 2.943, 7.738], [9.446, 10.3, 7.976], [3.885, 9.452, 12.375], [4.066, 5.213, 5.559], [1.703, 2.224, 11.135], [5.896, 3.523, 7.592], [5.955, 1.586, 5.666], [10.474, 4.151, 5.449], [6.244, 3.152, 6.046], [1.408, 8.662, 7.799], [2.59, 8.597, 5.558], [10.284, 9.016, 5.836], [8.441, 7.936, 7.336], [7.153, 4.143, 11.501], [9.613, 1.366, 10.154], [6.064, 0.06, 6.28], [7.864, 3.404, 5.859], [1.165, 8.214, 6.266], [2.559, 4.74, 5.112], [1.379, 4.453, 7.615], [7.326, 1.163, 9.097], [2.073, 0.696, 11.452], [1.242, 4.994, 6.063], [0.971, 6.608, 6.095], [2.553, 6.644, 9.17], [9.393, 1.838, 11.7], [8.694, 0.325, 9.332], [5.354, 10.202, 10.289], [7.1, 4.236, 9.872], [9.262, 3.897, 6.524], [3.867, 6.323, 8.352], [2.337, 8.975, 10.338], [5.434, 0.229, 7.779], [4.122, 8.143, 5.964], [0.348, 7.447, 9.95], [6.134, 4.733, 8.653], [9.126, 5.378, 7.165], [7.634, 10.082, 6.123], [3.843, 5.244, 7.158], [4.027, 1.997, 19.137], [5.617, 7.673, 23.072], [5.615, 10.396, 22.878], [9.086, 0.079, 20.646], [9.116, 7.672, 23.07], [7.368, 5.186, 24.833], [0.718, 7.152, 19.189], [2.003, 5.25, 13.373], [9.119, 10.396, 22.879], [0.366, 2.746, 24.883], [9.116, 3.893, 24.46], [9.16, 5.102, 20.795], [3.45, 5.015, 18.351], [3.865, 5.187, 24.833], [9.114, 2.422, 23.07], [3.944, 7.817, 19.744], [3.865, 7.995, 24.885], [7.366, 2.745, 24.888], [7.849, 7.934, 19.202], [3.958, 5.634, 16.159], [9.531, 2.988, 16.759], [9.118, 9.142, 24.462], [0.367, 7.994, 24.885], [0.367, 10.437, 24.836], [7.816, 0.396, 15.584], [1.785, 3.766, 20.887], [0.223, 6.354, 21.19], [7.318, 6.199, 21.11], [7.252, 1.286, 21.295], [1.844, 8.653, 19.978], [4.657, 0.471, 16.008], [0.365, 5.187, 24.833], [2.117, 3.892, 24.46], [9.466, 7.67, 15.947], [4.091, 6.412, 21.211], [3.737, 3.207, 17.619], [7.366, 10.435, 24.835], [4.04, 1.208, 21.302], [1.641, 4.974, 19.329], [9.118, 5.146, 22.876], [3.981, 3.878, 20.197], [2.117, 10.395, 22.878], [5.617, 5.147, 22.877], [5.617, 2.422, 23.073], [6.077, 1.635, 19.455], [5.617, 3.893, 24.46], [7.366, 6.558, 23.36], [5.177, 5.887, 18.961], [1.241, 9.01, 12.824], [0.412, 0.637, 21.239], [2.117, 2.421, 23.07], [7.003, 2.536, 15.213], [3.866, 2.746, 24.886], [3.866, 1.306, 23.361], [5.621, 5.056, 20.749], [7.367, 7.994, 24.887], [2.115, 5.146, 22.877], [2.116, 9.142, 24.461], [9.617, 8.954, 19.507], [0.283, 7.184, 17.237], [0.365, 6.557, 23.359], [5.617, 9.143, 24.462], [0.365, 1.306, 23.36], [2.116, 7.673, 23.069], [3.866, 10.436, 24.836], [2.729, 6.952, 18.377], [7.483, 9.317, 20.79], [2.345, 10.47, 20.737], [4.174, 8.703, 16.049], [7.365, 1.307, 23.361], [3.866, 6.558, 23.359], [5.592, 10.231, 20.699], [2.118, 2.037, 19.906], [8.385, 1.675, 19.472], [1.495, 4.919, 14.355], [9.126, 6.3, 19.195], [7.263, 2.101, 20.094], [5.043, 6.959, 11.786], [5.747, 8.567, 19.301], [5.717, 7.501, 11.013], [10.383, 3.55, 20.941], [8.049, 8.158, 17.247], [8.528, 5.075, 16.753], [4.401, 9.84, 16.021], [7.196, 3.48, 20.371], [1.007, 4.599, 15.361], [1.044, 9.471, 14.122], [3.982, 9.142, 21.28], [9.037, 4.03, 16.743], [8.946, 6.459, 14.426], [1.748, 10.329, 14.588], [5.938, 5.634, 14.961], [7.407, 1.463, 15.396], [4.365, 6.432, 12.559], [3.798, 0.006, 19.107], [4.958, 5.637, 15.548]]}, "structure_after_r2SCAN": {"cell_angstrom": [10.5, 10.5, 30.0], "elements": "O Si Si O O O Si O O O O Si O Si Si O Si Si O O O Si Si O O O O O O O O O Si O O O Si Si O O O Si O O O O Si O Si O Si O O O O Si O O Si Si O O Si Si O O Si O Si O O O Hf O O Hf O O Hf O O O Hf Hf Hf O O Hf O O Hf O O Hf O O O Hf O O O O O O Hf Hf O O O O O O O O O O O Hf Hf O O O O O O Hf Hf O O Hf O O Hf Hf Hf O O O O Hf O Hf Hf Hf O O C O C C O O O O O C O O C O C O O O C O O C", "tags": "110111100111101011111011101101111001010000000011000001100111110010010000122122112221122122111222111111122111211212221221112122122211222221111221111111111111111111111111", "positions_angstrom": [[1.44, 2.525, 9.548], [1.692, 7.989, 9.247], [0.545, 3.571, 8.712], [0.384, 2.438, 12.046], [0.058, 4.665, 9.803], [8.246, 2.914, 11.858], [4.62, 2.589, 11.376], [4.433, 6.752, 5.125], [5.133, 9.379, 5.621], [8.325, 9.582, 10.336], [4.836, 5.458, 9.348], [10.082, 6.117, 10.309], [9.001, 0.396, 12.491], [8.955, 9.348, 6.762], [5.226, 10.273, 11.894], [5.259, 4.156, 5.181], [8.712, 6.484, 12.764], [8.142, 9.568, 11.956], [0.11, 8.966, 14.584], [4.952, 2.15, 9.817], [7.523, 5.471, 12.256], [8.358, 6.497, 8.015], [2.439, 9.654, 11.724], [5.646, 3.728, 11.892], [3.07, 3.061, 11.528], [4.256, 7.725, 7.563], [8.682, 6.455, 9.583], [9.993, 6.014, 11.904], [6.817, 6.023, 7.939], [4.938, 1.307, 12.308], [8.475, 8.078, 12.466], [6.63, 9.814, 12.533], [5.748, 0.841, 9.229], [9.848, 2.943, 7.738], [9.446, 10.3, 7.976], [3.924, 9.424, 12.355], [4.066, 5.213, 5.559], [1.732, 2.211, 11.128], [5.896, 3.523, 7.592], [5.955, 1.586, 5.666], [10.474, 4.151, 5.449], [6.244, 3.152, 6.046], [1.408, 8.662, 7.799], [2.59, 8.597, 5.558], [10.284, 9.016, 5.836], [8.441, 7.936, 7.336], [7.176, 4.093, 11.467], [9.633, 1.336, 10.156], [6.064, 0.06, 6.28], [7.864, 3.404, 5.859], [1.165, 8.214, 6.266], [2.559, 4.74, 5.112], [1.379, 4.453, 7.615], [7.334, 1.152, 9.108], [2.156, 0.685, 11.36], [1.242, 4.994, 6.063], [0.971, 6.608, 6.095], [2.531, 6.611, 9.142], [9.417, 1.794, 11.704], [8.702, 0.315, 9.33], [5.392, 10.173, 10.285], [7.112, 4.206, 9.845], [9.262, 3.897, 6.524], [3.867, 6.323, 8.352], [2.436, 8.951, 10.274], [5.434, 0.229, 7.779], [4.122, 8.143, 5.964], [0.362, 7.469, 9.943], [6.134, 4.733, 8.653], [9.126, 5.378, 7.165], [7.634, 10.082, 6.123], [3.843, 5.244, 7.158], [4.084, 1.368, 18.511], [5.668, 7.07, 22.46], [5.667, 9.793, 22.267], [9.144, -0.518, 20.075], [9.167, 7.069, 22.459], [7.419, 4.583, 24.221], [0.725, 6.593, 18.65], [1.878, 5.057, 13.667], [9.17, 9.793, 22.267], [0.417, 2.143, 24.271], [9.167, 3.29, 23.848], [9.218, 4.454, 20.166], [3.428, 4.396, 17.768], [3.916, 4.584, 24.222], [9.166, 1.819, 22.459], [3.951, 7.223, 19.167], [3.917, 7.392, 24.274], [7.417, 2.142, 24.277], [7.86, 7.3, 18.834], [4.25, 5.064, 15.669], [10.166, 1.538, 16.119], [9.169, 8.54, 23.85], [0.418, 7.392, 24.273], [0.418, 9.834, 24.224], [8.032, -0.719, 15.332], [1.858, 3.103, 20.34], [0.236, 5.755, 20.605], [7.362, 5.597, 20.484], [7.313, 0.703, 20.681], [1.891, 8.054, 19.424], [4.928, -0.148, 15.839], [0.416, 4.584, 24.222], [2.168, 3.29, 23.848], [9.422, 7.751, 15.693], [4.134, 5.796, 20.61], [3.755, 2.6, 17.025], [7.417, 9.832, 24.224], [4.09, 0.61, 20.693], [1.695, 4.342, 18.831], [9.169, 4.543, 22.264], [4.032, 3.228, 19.616], [2.168, 9.792, 22.267], [5.668, 4.544, 22.266], [5.668, 1.819, 22.461], [6.132, 1.039, 18.848], [5.668, 3.29, 23.848], [7.417, 5.955, 22.748], [5.179, 5.243, 18.354], [1.264, 9.01, 12.682], [0.458, 0.057, 20.638], [2.168, 1.818, 22.459], [7.307, 1.459, 14.997], [3.918, 2.143, 24.274], [3.917, 0.703, 22.75], [5.643, 4.428, 20.123], [7.418, 7.391, 24.276], [2.167, 4.543, 22.265], [2.168, 8.539, 23.849], [9.69, 8.292, 19.087], [0.278, 6.936, 16.737], [0.417, 5.954, 22.747], [5.668, 8.54, 23.85], [0.416, 0.704, 22.749], [2.167, 7.07, 22.457], [3.917, 9.834, 24.225], [2.722, 6.334, 17.799], [7.522, 8.736, 20.293], [2.386, 9.876, 20.141], [4.277, 8.125, 15.755], [7.417, 0.704, 22.75], [3.917, 5.955, 22.748], [5.621, 9.618, 20.12], [2.175, 1.396, 19.28], [8.438, 1.067, 18.846], [1.731, 4.662, 14.743], [9.196, 5.668, 18.584], [7.315, 1.502, 19.477], [5.017, 6.856, 12.053], [5.782, 7.923, 18.82], [5.622, 7.382, 11.216], [10.455, 2.924, 20.381], [7.941, 7.787, 16.947], [9.099, 3.511, 16.471], [4.589, 9.24, 15.805], [7.264, 2.88, 19.751], [1.611, 4.254, 15.843], [1.134, 9.472, 13.992], [4.012, 8.544, 20.71], [9.631, 2.521, 16.308], [8.994, 6.4, 14.326], [1.923, 10.271, 14.437], [6.418, 5.041, 14.901], [7.669, 0.376, 15.166], [4.413, 6.34, 12.899], [3.868, -0.634, 18.52], [5.352, 5.055, 15.291]]}, "run_times": ["melt and quench of 2 cells with the learned potential PET-MAD, 64 runs (168 atoms): 2,936 to 5,599 s each on 4 vCPUs (AMD EPYC).", "r²SCAN relaxation, 125 runs (168 atoms): 223 to 1,000 s each on 16 vCPUs (AMD EPYC, Intel Xeon).", "HSE06 single point, 3 runs (168 atoms): 396 to 629 s each on 16 vCPUs (AMD EPYC).", "r²SCAN relaxation (168 atoms): 431 s on 16 vCPUs (AMD EPYC)."]}